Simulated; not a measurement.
{"formula": "C16H16BLiO20", "space_group": "I-4", "property": "Bader charges", "method": {"name": "r²SCAN+rVV10, with Bader's analysis of the density", "program": "our DFT code", "known_error": "In our tests on over 100 crystals, our DFT code's and VASP's mean charges of an element differed by 0.01 e in the median, and by about 0.3 e at most, in perchlorates, where our DFT code's match a calculation with all the electrons."}, "notes": ["Sites are numbered by element in the order of the structure's list, and are given only where an element's atoms differ by 0.05 e or more.", "A Bader charge is not an oxidation state: in a salt it's usually smaller, and in an alloy it also counts how the atoms share the space.", "Our own script averages the atoms' charges, and gives any maximum of the density on a bond between two like atoms of a non-metal or metalloid to those atoms.", "The remaining notes are on the crystal's structure and ground state.", "In a crystal of molecules, the gap in r²SCAN+rVV10 was typically 35 to 45% narrower than by G₀W₀ in our tests."], "values": {"mean_charges_e": {"Li": 0.92, "H": 0.09, "B": 2.42, "C": 1.24, "O": -1.23}, "charges_of_unlike_sites_e": {"C1": 1.73, "C2": 0.43, "C3": 2.36, "C4": 0.42, "O1": -1.35, "O2": -1.31, "O3": -1.21, "O4": -1.13, "O5": -1.13}, "mean_basin_volumes_Å3": {"Li": 3.1, "H": 6.0, "B": 1.2, "C": 6.0, "O": 15.4}}, "structure": {"cell": {"a": 10.052, "c": 10.541}, "sites": [["Li", "2a", 0, 0, 0], ["H", "8g", 0.0468, 0.1779, 0.2974], ["H", "8g", 0.0798, 0.8376, 0.6126], ["H", "8g", 0.0755, 0.6945, 0.7929], ["H", "8g", 0.19, 0.8002, 0.8757], ["B", "2c", 0, 0.5, 0.25], ["C", "8g", 0.0552, 0.5526, 0.4541], ["C", "8g", 0.1498, 0.166, 0.326], ["C", "8g", 0.168, 0.8003, 0.1484], ["C", "8g", 0.1662, 0.753, 0.7858], ["O", "8g", 0.0839, 0.5808, 0.3343], ["O", "8g", 0.0767, 0.8602, 0.0996], ["O", "8g", 0.1059, 0.6003, 0.5466], ["O", "8g", 0.1623, 0.226, 0.7447], ["O", "8g", 0.1875, 0.2828, 0.3982]], "relaxed_in": "r²SCAN+rVV10", "starting_structure": "a measured one from the Crystallography Open Database"}, "ground_state": {"method": "r²SCAN+rVV10", "program": "our DFT code", "energy_above_hull_meV_per_atom": 187, "magnetic_order": "none"}, "notes_on_the_results": {"notes": ["The basins leave out 5% of the cell, where the density is under 0.001 electrons per bohr³.", "The remaining notes are on the crystal's structure and ground state.", "Its volume ends 6% smaller than in the measured structure from which it began. The calculation leaves out thermal and zero-point expansion."]}, "run_times": {"this_property": ["Our DFT code, r²SCAN+rVV10 single point with Bader charges (54 atoms, 72 k-points): 28 s on 16 vCPUs (AMD EPYC)."]}}